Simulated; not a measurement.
{"formula": "Rb3LaSb2O8", "space_group": "P-3m1", "property": "effective masses", "method": {"name": "r²SCAN without spin–orbit coupling or phonons, as the bare bands' conductivity masses, averaged over each edge's carriers at 300 K", "program": "The DFT code and BoltzTraP2 26.3.1", "known_error": "We have no test on bands as narrow as its holes', whose masses depend strongly on the functional, and whose real carriers often hop as small polarons, while in our tests the electrons' masses of 12 semiconductors were 8% off HSE06's."}, "notes": ["A carrier's mass is the harmonic mean over directions.", "The distance to the next band is the least at one k-point, among the states within 0.1 eV of the edge.", "The remaining notes are on the crystal's structure and ground state.", "The gap in r²SCAN is typically 20 to 30% too narrow, by our tests."], "structure": {"cell": {"a": 6.299, "c": 8.021}, "sites": [["Rb", "1a", 0, 0, 0], ["Rb", "2d", "1/3", "2/3", 0.3304], ["La", "1b", 0, 0, 0.5], ["Sb", "2d", "1/3", "2/3", 0.7762], ["O", "2d", "1/3", "2/3", 1.0057], ["O", "6i", 0.1749, 0.8251, 0.6793]], "relaxed_in": "r²SCAN", "starting_structure": "a calculated one from the Alexandria database"}, "values": {"electron_mass_mₑ": 0.57, "electron_masses_by_direction_mₑ": {"in the ab plane": 0.6, "along c": 0.51}, "electron_density_of_states_mass_mₑ": 0.55, "effective_density_of_conduction_states_at_300_K_per_cm3": 1e+19, "conduction_bottom_at": "Γ", "distance_to_the_next_conduction_band_eV": 1.27, "hole_mass_mₑ": 12, "hole_masses_by_direction_mₑ": {"in the ab plane": 11, "along c": 13}, "hole_density_of_states_mass_mₑ": 13, "effective_density_of_valence_states_at_300_K_per_cm3": 1.1e+21, "valence_top_at": "K", "distance_to_the_next_valence_band_eV": 0.0}, "ground_state": {"method": "r²SCAN", "program": "dft", "energy_above_hull_meV_per_atom": 59, "magnetic_order": "none"}, "run_times": {"this_property": ["r²SCAN single point with band energies (14 atoms, 36 k-points, bands at 31 k-points): 14 s on 4 vCPUs (Intel Xeon).", "r²SCAN single point with band energies, 4 runs (14 atoms, 36 k-points): from 9 s (bands at 57 k-points) to 28 s (bands at 320 k-points) on 16 vCPUs (Intel Xeon), summing to 65 s.", "BoltzTraP2, band interpolation and Boltzmann transport (14 atoms, 6 bands, 173 irreducible k-points): 4 s on 4 vCPUs (AMD EPYC).", "Together these used 19 vCPU-minutes."]}}